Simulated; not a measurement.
{"formula": "AgZnRuF6", "space_group": "P-31c", "property": "a calculation that gave no result", "of": {"calculation": "magnetocrystalline anisotropy", "settings": {"functional": "r2SCAN", "self-consistent": false}}, "method": {"name": "magnetocrystalline anisotropy, for the crystal as relaxed in r²SCAN", "program": "dft"}, "notes": ["The remaining notes are on the crystal's structure and ground state.", "r²SCAN can choose the wrong magnetic order, or give one to a crystal that really has none."], "caution": "The crystal's structure or ground state is in some doubt; see the notes after the results.", "structure": {"cell": {"a": 5.374, "c": 10.236}, "sites": [["Ag", "2b", 0, 0, 0], ["Zn", "2c", "1/3", "2/3", 0.25], ["Ru", "2d", "2/3", "1/3", 0.25], ["F", "12i", 0.0048, 0.3593, 0.6473]], "relaxed_in": "r²SCAN", "starting_structure": "a calculated one from the Alexandria database"}, "ground_state": {"method": "r²SCAN", "program": "dft", "energy_above_hull_meV_per_atom": 54, "magnetic_order": "antiferromagnetic", "kind_of_order_is_decided_in_this_method": false}, "notes_on_the_results": {"notes": ["The anisotropy is not settled, since second variation couldn't be solved, and self-consistent runs alone aren't made for an order of so low a symmetry. The finest k-mesh has 75 points, with a smearing of 0.05 eV.", "The remaining notes are on the crystal's structure and ground state.", "The magnetic order is undecided, since the states that were compared may fill their orbitals differently.", "Without a U, the gap in r²SCAN of a compound with moments on an open d shell can be several times too narrow.", "The ground state leaves out spin–orbit coupling, which is strong on Ru, and can change or remove the moments, and with them the order and any gap."]}, "run_times": {"this_calculation": ["r²SCAN single point with force-theorem magnetic anisotropy, stopped by an error (18 atoms, 75 k-points, spin-polarised): 2.0 min on 16 vCPUs (Intel Xeon).", "r²SCAN single point (18 atoms, 75 k-points, spin-polarised): 56 s on 16 vCPUs (AMD EPYC).", "pymatgen, Ewald sums of magnetic dipoles: 1 s on 4 vCPUs (Intel Xeon).", "Together these used 48 vCPU-minutes."]}}